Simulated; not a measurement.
{"formula": "Gd2NiO4", "space_group": "I4/mmm", "property": "effective masses", "method": {"name": "r²SCAN+U without spin–orbit coupling or phonons, as the bare bands' conductivity masses, averaged over each edge's carriers at 300 K", "program": "The DFT code and BoltzTraP2 26.3.1", "known_error": "We have no test on magnets, whose masses depend strongly on the functional and the U."}, "notes": ["A carrier's mass is the harmonic mean over directions.", "The distance to the next band is the least at one k-point, among the states within 0.1 eV of the edge.", "The masses are averaged over magnetic domains.", "Spin–orbit coupling on its heavy atoms can change the masses markedly.", "The moments are held in their order, which a real crystal may have lost at 300 K. Another order, even of nearly the same energy, can halve or double a heavy mass.", "Values are capped at 50 mₑ. A heavier mass is only rough, and the interpolation's noise can make it far too light.", "These masses can depend strongly on the U, and with the same U two codes differed by a quarter in one of our tests. Real carriers in such a crystal may hop as small polarons, which are left out.", "The remaining notes are on the crystal's structure and ground state.", "In our tests on oxides, the gap in r²SCAN with a U missed measured ones by 0.5 eV on average, and was about as often too wide as too narrow.", "r²SCAN+U can choose the wrong magnetic order, or give one to a crystal that really has none."], "structure": {"cell": {"a": 3.799, "c": 11.915}, "sites": [["Gd", "4e", 0, 0, 0.3645], ["Ni", "2a", 0, 0, 0], ["O", "4c", 0, 0.5, 0], ["O", "4e", 0, 0, 0.1804]], "relaxed_in": "r²SCAN+U (U = 2.4 eV on Ni)", "starting_structure": "a calculated one from the Alexandria database"}, "values": {"electron_mass_mₑ": 0.67, "electron_masses_by_direction_mₑ": {"in the ab plane": 0.61, "along c": 0.84}, "electron_density_of_states_mass_mₑ": 0.66, "effective_density_of_conduction_states_at_300_K_per_cm3": 1.4e+19, "distance_to_the_next_conduction_band_of_its_spin_eV": 0.61, "hole_mass_mₑ": 0.97, "hole_masses_by_direction_mₑ": {"in the ab plane": 0.65, "along c": "over 50"}, "hole_density_of_states_mass_mₑ": 3.7, "effective_density_of_valence_states_at_300_K_per_cm3": 1.8e+20, "distance_to_the_next_valence_band_of_its_spin_eV": 0.7}, "ground_state": {"method": "r²SCAN+U", "program": "dft", "energy_above_hull_meV_per_atom": 144, "magnetic_order": "antiferromagnetic"}, "notes_on_the_results": {"notes": ["Holes: 0.65 mₑ in the ab plane and 130 along c, with a harmonic mean of 0.97. Their density-of-states mass, with all bands and valleys, is 3.67 mₑ. At the edge's own wavevector, the next band of its spin lies 1.07 eV lower. Among the states within 0.1 eV of the edge, that vertical distance falls to about 0.70 eV.", "The magnetic cell is twice as large as the crystal's primitive cell. That folds the bands, so the next band can be the same one, brought from another wavevector.", "The remaining notes are on the crystal's structure and ground state.", "Another structure of this formula, one built by analogy in space group Cmce, lies 51 meV per atom below the crystal."]}, "run_times": {"this_property": ["r²SCAN+U single point with band energies, 6 runs (14 atoms, 300 k-points, spin-polarised): from 12 s (bands at 62 k-points) to 29 s (bands at 320 k-points) on 16 vCPUs (AMD EPYC), summing to 2.2 min.", "BoltzTraP2, band interpolation and Boltzmann transport (14 atoms, 4 bands, 537 irreducible k-points): 16 s on 4 vCPUs (Intel Xeon).", "Together these used 36 vCPU-minutes."]}}